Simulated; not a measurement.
{"material": "amorphous Sc₀.₆Ta₀.₄O₁.₉ on GaN", "family": "amorphous insulators on GaN and silicon carbide", "design": {"channel": "GaN", "host": "Sc", "guest": "Ta", "share": 0.4, "nitrogen": 0}, "what": "one periodic stack of amorphous Sc₀.₆Ta₀.₄O₁.₉ and GaN(0001), with two interfaces", "formula": "Ga120Sc23Ta15H18N120O81", "method": "Quenched from the melt with the learned potential PET-MAD, and partly relaxed in r²SCAN with the channel's inner planes held. The barriers use this stack's line-up, HSE06 edges for the channel, and dielectric-dependent PBE0 edges for the vibrating glass. The channel is two mirrored halves, whose backs are capped with hydrogen and face each other across a gap.", "check_against_measurements": {"summary": "Barriers for holes were compared with 18 photoemission values from three groups, mostly of simple oxides on GaN. A change of insulator within one group's values was 0.63 eV off, against 1.03 eV for predicting no change, but among the metal oxides alone it was hardly better than predicting no change. Barriers for electrons failed the same check (1.6 eV off, no better than no change), and oxynitrides, the interface's own dipole and the other properties are unchecked.", "properties": {"barrier for holes": {"bar": "missed, with an error in a change of 0.63 eV, where 0.5 was allowed and predicting no change gives 1.03", "least_change_taken_as_resolved": "0.65 eV"}}, "failed": {"barrier for electrons": "an error in a change of 1.63 eV, against a bar of 0.50 and 1.60 for predicting no change"}}, "known_limit": "Against 12 measured cases on GaN and SiC, ten of this method's conduction edges were within about 0.8 eV, as often high as low. MgO's was about 3 eV too low, and that of an oxide of Al and Ti 1.5 eV too high. So a change in the barrier for electrons between insulators was no better than predicting none.", "caveats": ["By our own rule, a cell is partly crystallised if its cations' strongest Bragg peak is over half a perfect crystal's. Glassy ones have 0.15 to 0.4 of it, and some lie between.", "The hybrid's gaps of these glasses can miss those of real films by about 2 eV either way. Silica's is 9.9 eV against a measured 8.9 (Afanas'ev and Stesmans, 2000), and MgO's barriers on GaN are 2.3 eV for holes and 0.1 for electrons, against a measured 1.2 and 2.8 (Supardan and colleagues, 2019)."], "quench_ps": 13.8, "partly_crystallised": false, "strongest_bragg_peak_of_the_cations": 0.264, "barriers_ev": {"electrons": 1.691, "holes": 0.924}, "r2scan_gap_at_one_k_point_ev": 2.372, "largest_force_left_ev_angstrom": 0.093, "structure_from_learned_potential": {"lattice_angstrom": [[9.567, 5.524, 0.0], [-9.567, 5.524, 0.0], [0.0, 0.0, 46.657]], "sites_fractional": [["Ga", 0.9945, 0.5071, 0.6042], ["Ga", 0.1637, 0.8393, 0.6006], ["Ga", 0.9971, 0.0072, 0.5981], ["Ga", 0.1612, 0.3407, 0.6031], ["Ga", 0.3317, 0.673, 0.6024], ["Ga", 0.3265, 0.1728, 0.5975], ["Ga", 0.4938, 0.5043, 0.6025], ["Ga", 0.6617, 0.8374, 0.6005], ["Ga", 0.5001, 0.0055, 0.6019], ["Ga", 0.6586, 0.3384, 0.6012], ["Ga", 0.8301, 0.6728, 0.6015], ["Ga", 0.8318, 0.1759, 0.6018], ["N", 0.1632, 0.6713, 0.5891], ["N", 0.3322, 0.0048, 0.5878], ["N", 0.161, 0.1762, 0.5861], ["N", 0.3291, 0.5058, 0.5882], ["N", 0.4954, 0.8376, 0.5873], ["N", 0.495, 0.3395, 0.5868], ["N", 0.6615, 0.6688, 0.5879], ["N", 0.8285, 0.0068, 0.5874], ["N", 0.6634, 0.1733, 0.5877], ["N", 0.8285, 0.504, 0.5886], ["N", 0.9978, 0.8377, 0.5868], ["N", 0.9973, 0.343, 0.5881], ["Ga", 0.1661, 0.6663, 0.5465], ["Ga", 0.3337, 1.0, 0.5456], ["Ga", 0.1657, 0.1687, 0.5448], ["Ga", 0.3327, 0.5004, 0.5463], ["Ga", 0.499, 0.8335, 0.5457], ["Ga", 0.5004, 0.335, 0.5453], ["Ga", 0.6657, 0.6663, 0.546], ["Ga", 0.8321, 0.0011, 0.5455], ["Ga", 0.6664, 0.1674, 0.546], ["Ga", 0.8334, 0.5003, 0.5464], ["Ga", 0.9996, 0.8331, 0.5452], ["Ga", 0.0001, 0.3349, 0.5464], ["N", 0.0, 0.5, 0.532], ["N", 0.1667, 0.8333, 0.532], ["N", 0.0, 0.0, 0.532], ["N", 0.1667, 0.3333, 0.532], ["N", 0.3333, 0.6667, 0.532], ["N", 0.3333, 0.1667, 0.532], ["N", 0.5, 0.5, 0.532], ["N", 0.6667, 0.8333, 0.532], ["N", 0.5, 0.0, 0.532], ["N", 0.6667, 0.3333, 0.532], ["N", 0.8333, 0.6667, 0.532], ["N", 0.8333, 0.1667, 0.532], ["Ga", 0.0, 0.5, 0.49], ["Ga", 0.1667, 0.8333, 0.49], ["Ga", 0.0, 0.0, 0.49], ["Ga", 0.1667, 0.3333, 0.49], ["Ga", 0.3333, 0.6667, 0.49], ["Ga", 0.3333, 0.1667, 0.49], ["Ga", 0.5, 0.5, 0.49], ["Ga", 0.6667, 0.8333, 0.49], ["Ga", 0.5, 0.0, 0.49], ["Ga", 0.6667, 0.3333, 0.49], ["Ga", 0.8333, 0.6667, 0.49], ["Ga", 0.8333, 0.1667, 0.49], ["N", 0.1667, 0.6667, 0.4763], ["N", 0.3333, 1.0, 0.4763], ["N", 0.1667, 0.1667, 0.4763], ["N", 0.3333, 0.5, 0.4763], ["N", 0.5, 0.8333, 0.4763], ["N", 0.5, 0.3333, 0.4763], ["N", 0.6667, 0.6667, 0.4763], ["N", 0.8333, 1.0, 0.4763], ["N", 0.6667, 0.1667, 0.4763], ["N", 0.8333, 0.5, 0.4763], ["N", 0.0, 0.8333, 0.4763], ["N", 1.0, 0.3333, 0.4763], ["Ga", 0.1667, 0.6667, 0.4344], ["Ga", 0.3333, 1.0, 0.4344], ["Ga", 0.1667, 0.1667, 0.4344], ["Ga", 0.3333, 0.5, 0.4344], ["Ga", 0.5, 0.8333, 0.4344], ["Ga", 0.5, 0.3333, 0.4344], ["Ga", 0.6667, 0.6667, 0.4344], ["Ga", 0.8333, 1.0, 0.4344], ["Ga", 0.6667, 0.1667, 0.4344], ["Ga", 0.8333, 0.5, 0.4344], ["Ga", 0.0, 0.8333, 0.4344], ["Ga", 1.0, 0.3333, 0.4344], ["N", 0.0, 0.5, 0.4206], ["N", 0.1667, 0.8333, 0.4206], ["N", 0.0, 0.0, 0.4206], ["N", 0.1667, 0.3333, 0.4206], ["N", 0.3333, 0.6667, 0.4206], ["N", 0.3333, 0.1667, 0.4206], ["N", 0.5, 0.5, 0.4206], ["N", 0.6667, 0.8333, 0.4206], ["N", 0.5, 0.0, 0.4206], ["N", 0.6667, 0.3333, 0.4206], ["N", 0.8333, 0.6667, 0.4206], ["N", 0.8333, 0.1667, 0.4206], ["Ga", 0.0, 0.5, 0.3787], ["Ga", 0.1667, 0.8333, 0.3787], ["Ga", 0.0, 0.0, 0.3787], ["Ga", 0.1667, 0.3333, 0.3787], ["Ga", 0.3333, 0.6667, 0.3787], ["Ga", 0.3333, 0.1667, 0.3787], ["Ga", 0.5, 0.5, 0.3787], ["Ga", 0.6667, 0.8333, 0.3787], ["Ga", 0.5, 0.0, 0.3787], ["Ga", 0.6667, 0.3333, 0.3787], ["Ga", 0.8333, 0.6667, 0.3787], ["Ga", 0.8333, 0.1667, 0.3787], ["N", 0.1667, 0.6667, 0.365], ["N", 0.3333, 1.0, 0.365], ["N", 0.1667, 0.1667, 0.365], ["N", 0.3333, 0.5, 0.365], ["N", 0.5, 0.8333, 0.365], ["N", 0.5, 0.3333, 0.365], ["N", 0.6667, 0.6667, 0.365], ["N", 0.8333, 1.0, 0.365], ["N", 0.6667, 0.1667, 0.365], ["N", 0.8333, 0.5, 0.365], ["N", 0.0, 0.8333, 0.365], ["N", 1.0, 0.3333, 0.365], ["H", 0.3333, 1.0, 0.3431], ["H", 0.1667, 0.1667, 0.3431], ["H", 0.3333, 0.5, 0.3431], ["H", 0.5, 0.8333, 0.3431], ["H", 0.6667, 0.6667, 0.3431], ["H", 0.6667, 0.1667, 0.3431], ["H", 0.8333, 0.5, 0.3431], ["H", 0.0, 0.8333, 0.3431], ["H", 1.0, 0.3333, 0.3431], ["Ga", 0.9974, 0.4982, 0.0032], ["Ga", 0.1678, 0.8328, 0.0075], ["Ga", 0.9975, 0.9972, 0.9986], ["Ga", 0.1671, 0.3326, 0.9992], ["Ga", 0.331, 0.6658, 0.9993], ["Ga", 0.3331, 0.1634, 0.0012], ["Ga", 0.4969, 0.501, 0.9981], ["Ga", 0.6699, 0.8332, 0.9979], ["Ga", 0.5081, 0.0059, 0.9972], ["Ga", 0.6704, 0.3364, 0.0005], ["Ga", 0.8318, 0.6616, 0.0014], ["Ga", 0.8352, 0.1663, 0.9987], ["N", 0.1646, 0.6655, 0.0156], ["N", 0.338, 0.9981, 0.014], ["N", 0.1648, 0.1638, 0.0131], ["N", 0.3321, 0.4993, 0.0136], ["N", 0.5017, 0.8346, 0.0114], ["N", 0.4996, 0.3346, 0.0128], ["N", 0.6654, 0.6649, 0.0128], ["N", 0.8344, 0.9977, 0.0136], ["N", 0.6697, 0.1699, 0.0138], ["N", 0.8325, 0.4996, 0.0157], ["N", 0.9991, 0.8321, 0.0139], ["N", 0.0019, 0.3323, 0.0139], ["Ga", 0.1669, 0.6652, 0.0571], ["Ga", 0.3364, 0.0015, 0.0564], ["Ga", 0.1658, 0.1664, 0.0552], ["Ga", 0.3333, 0.4995, 0.0552], ["Ga", 0.5008, 0.8341, 0.0543], ["Ga", 0.5007, 0.3347, 0.0551], ["Ga", 0.6655, 0.6665, 0.0551], ["Ga", 0.8332, 0.9996, 0.0551], ["Ga", 0.6675, 0.1671, 0.0553], ["Ga", 0.8327, 0.4996, 0.0567], ["Ga", 0.9984, 0.8337, 0.0564], ["Ga", 0.0, 0.3318, 0.0556], ["N", 0.0, 0.5, 0.0694], ["N", 0.1667, 0.8333, 0.0694], ["N", 0.0, 0.0, 0.0694], ["N", 0.1667, 0.3333, 0.0694], ["N", 0.3333, 0.6667, 0.0694], ["N", 0.3333, 0.1667, 0.0694], ["N", 0.5, 0.5, 0.0694], ["N", 0.6667, 0.8333, 0.0694], ["N", 0.5, 0.0, 0.0694], ["N", 0.6667, 0.3333, 0.0694], ["N", 0.8333, 0.6667, 0.0694], ["N", 0.8333, 0.1667, 0.0694], ["Ga", 0.0, 0.5, 0.1113], ["Ga", 0.1667, 0.8333, 0.1113], ["Ga", 0.0, 0.0, 0.1113], ["Ga", 0.1667, 0.3333, 0.1113], ["Ga", 0.3333, 0.6667, 0.1113], ["Ga", 0.3333, 0.1667, 0.1113], ["Ga", 0.5, 0.5, 0.1113], ["Ga", 0.6667, 0.8333, 0.1113], ["Ga", 0.5, 0.0, 0.1113], ["Ga", 0.6667, 0.3333, 0.1113], ["Ga", 0.8333, 0.6667, 0.1113], ["Ga", 0.8333, 0.1667, 0.1113], ["N", 0.1667, 0.6667, 0.1251], ["N", 0.3333, 1.0, 0.1251], ["N", 0.1667, 0.1667, 0.1251], ["N", 0.3333, 0.5, 0.1251], ["N", 0.5, 0.8333, 0.1251], ["N", 0.5, 0.3333, 0.1251], ["N", 0.6667, 0.6667, 0.1251], ["N", 0.8333, 1.0, 0.1251], ["N", 0.6667, 0.1667, 0.1251], ["N", 0.8333, 0.5, 0.1251], ["N", 0.0, 0.8333, 0.1251], ["N", 1.0, 0.3333, 0.1251], ["Ga", 0.1667, 0.6667, 0.167], ["Ga", 0.3333, 1.0, 0.167], ["Ga", 0.1667, 0.1667, 0.167], ["Ga", 0.3333, 0.5, 0.167], ["Ga", 0.5, 0.8333, 0.167], ["Ga", 0.5, 0.3333, 0.167], ["Ga", 0.6667, 0.6667, 0.167], ["Ga", 0.8333, 1.0, 0.167], ["Ga", 0.6667, 0.1667, 0.167], ["Ga", 0.8333, 0.5, 0.167], ["Ga", 0.0, 0.8333, 0.167], ["Ga", 1.0, 0.3333, 0.167], ["N", 0.0, 0.5, 0.1807], ["N", 0.1667, 0.8333, 0.1807], ["N", 0.0, 0.0, 0.1807], ["N", 0.1667, 0.3333, 0.1807], ["N", 0.3333, 0.6667, 0.1807], ["N", 0.3333, 0.1667, 0.1807], ["N", 0.5, 0.5, 0.1807], ["N", 0.6667, 0.8333, 0.1807], ["N", 0.5, 0.0, 0.1807], ["N", 0.6667, 0.3333, 0.1807], ["N", 0.8333, 0.6667, 0.1807], ["N", 0.8333, 0.1667, 0.1807], ["Ga", 0.0, 0.5, 0.2227], ["Ga", 0.1667, 0.8333, 0.2227], ["Ga", 0.0, 0.0, 0.2227], ["Ga", 0.1667, 0.3333, 0.2227], ["Ga", 0.3333, 0.6667, 0.2227], ["Ga", 0.3333, 0.1667, 0.2227], ["Ga", 0.5, 0.5, 0.2227], ["Ga", 0.6667, 0.8333, 0.2227], ["Ga", 0.5, 0.0, 0.2227], ["Ga", 0.6667, 0.3333, 0.2227], ["Ga", 0.8333, 0.6667, 0.2227], ["Ga", 0.8333, 0.1667, 0.2227], ["N", 0.1667, 0.6667, 0.2364], ["N", 0.3333, 1.0, 0.2364], ["N", 0.1667, 0.1667, 0.2364], ["N", 0.3333, 0.5, 0.2364], ["N", 0.5, 0.8333, 0.2364], ["N", 0.5, 0.3333, 0.2364], ["N", 0.6667, 0.6667, 0.2364], ["N", 0.8333, 1.0, 0.2364], ["N", 0.6667, 0.1667, 0.2364], ["N", 0.8333, 0.5, 0.2364], ["N", 0.0, 0.8333, 0.2364], ["N", 1.0, 0.3333, 0.2364], ["H", 0.3333, 1.0, 0.2582], ["H", 0.1667, 0.1667, 0.2582], ["H", 0.3333, 0.5, 0.2582], ["H", 0.5, 0.8333, 0.2582], ["H", 0.6667, 0.6667, 0.2582], ["H", 0.6667, 0.1667, 0.2582], ["H", 0.8333, 0.5, 0.2582], ["H", 0.0, 0.8333, 0.2582], ["H", 1.0, 0.3333, 0.2582], ["O", 0.8113, 0.7349, 0.7447], ["Sc", 0.6844, 0.2987, 0.7246], ["Ta", 0.5697, 0.94, 0.7736], ["O", 0.1705, 0.8614, 0.6421], ["O", 0.6722, 0.6416, 0.7983], ["O", 0.466, 0.9636, 0.8522], ["O", 0.9585, 0.909, 0.7962], ["O", 0.8752, 0.0208, 0.8491], ["O", 0.0294, 0.1876, 0.7937], ["O", 0.2145, 0.049, 0.7986], ["O", 0.0047, 0.0046, 0.6375], ["Ta", 0.0824, 0.076, 0.7729], ["O", 0.7291, 0.1341, 0.7488], ["O", 0.8354, 0.9465, 0.9087], ["O", 0.9707, 0.4844, 0.9638], ["O", 0.0051, 0.5108, 0.911], ["O", 0.8813, 0.6637, 0.9087], ["O", 0.3481, 0.8416, 0.6896], ["O", 0.5403, 0.7689, 0.8422], ["Ta", 0.4373, 0.4907, 0.9197], ["Sc", 0.9933, 0.3615, 0.6683], ["O", 0.0164, 0.9517, 0.6872], ["O", 0.1189, 0.1473, 0.8991], ["O", 0.9919, 0.534, 0.6443], ["Sc", 0.3732, 0.2407, 0.8779], ["Ta", 0.0941, 0.8495, 0.8124], ["O", 0.3417, 0.6879, 0.6428], ["Ta", 0.9383, 0.106, 0.8852], ["O", 0.328, 0.3567, 0.6941], ["Ta", 0.3729, 0.7585, 0.8304], ["O", 0.7286, 0.382, 0.9082], ["O", 0.7542, 0.6926, 0.6925], ["O", 0.1621, 0.3209, 0.9588], ["Ta", 0.1638, 0.0119, 0.6595], ["O", 0.7359, 0.4469, 0.7563], ["O", 0.8349, 0.6906, 0.6407], ["Sc", 0.4547, 0.3192, 0.6633], ["Ta", 0.7278, 0.5403, 0.8754], ["O", 0.5283, 0.013, 0.6413], ["O", 0.812, 0.3757, 0.6882], ["O", 0.9413, 0.0324, 0.7421], ["O", 0.5881, 0.3569, 0.8606], ["O", 0.9611, 0.6722, 0.7939], ["O", 0.2498, 0.8248, 0.8106], ["Sc", 0.8423, 0.5632, 0.6719], ["O", 0.7505, 0.684, 0.8534], ["O", 0.8307, 0.1475, 0.9607], ["O", 0.5333, 0.0538, 0.8008], ["O", 0.4504, 0.1126, 0.9006], ["Ta", 0.6275, 0.7104, 0.7178], ["O", 0.39, 0.3013, 0.9215], ["Sc", 0.674, 0.1974, 0.6608], ["O", 0.4283, 0.9567, 0.7521], ["Ta", 0.8499, 0.508, 0.937], ["Ta", 0.5446, 0.178, 0.8342], ["O", 0.2641, 0.7214, 0.8694], ["O", 0.3677, 0.4179, 0.875], ["O", 0.2637, 0.5653, 0.8299], ["Ta", 0.8098, 0.0623, 0.7227], ["O", 0.0246, 0.3078, 0.8669], ["O", 0.6199, 0.5839, 0.9058], ["Sc", 0.1724, 0.6926, 0.6711], ["Ta", 0.7896, 0.6152, 0.7751], ["Sc", 0.8249, 0.8524, 0.6611], ["O", 0.0143, 0.6951, 0.6944], ["O", 0.3104, 0.0973, 0.6871], ["O", 0.1408, 0.9552, 0.7462], ["O", 0.1511, 0.3643, 0.6421], ["O", 0.4617, 0.4782, 0.6418], ["O", 0.4849, 0.6715, 0.6922], ["O", 0.2907, 0.5312, 0.9113], ["O", 0.0099, 0.9784, 0.9587], ["O", 0.5095, 0.8895, 0.9117], ["O", 0.2077, 0.8551, 0.9074], ["O", 0.8854, 0.5291, 0.8621], ["Sc", 0.1745, 0.1579, 0.9415], ["O", 0.9205, 0.2064, 0.6994], ["Sc", 0.6964, 0.0079, 0.9351], ["O", 0.5183, 0.5363, 0.7388], ["O", 0.539, 0.0512, 0.9587], ["Sc", 0.3993, 0.0094, 0.7124], ["Sc", 0.8572, 0.3415, 0.8782], ["O", 0.3617, 0.1213, 0.8472], ["Sc", 0.993, 0.8326, 0.7208], ["O", 0.0607, 0.8262, 0.8505], ["Sc", 0.8667, 0.1493, 0.8191], ["Sc", 0.8416, 0.8137, 0.9372], ["Sc", 0.3952, 0.0976, 0.7774], ["Sc", 0.1418, 0.4902, 0.9415], ["O", 0.8443, 0.6543, 0.9616], ["O", 0.6363, 0.8554, 0.7435], ["O", 0.296, 0.1713, 0.6368], ["Ta", 0.3882, 0.9181, 0.8909], ["O", 0.7488, 0.2298, 0.8413], ["O", 0.8385, 0.2137, 0.6406], ["O", 0.815, 0.1639, 0.9013], ["O", 0.7225, 0.9139, 0.6935], ["O", 0.4697, 0.206, 0.7399], ["O", 0.6978, 0.8402, 0.9585], ["Sc", 0.5084, 0.1971, 0.9399], ["Sc", 0.512, 0.8506, 0.6658], ["O", 0.2588, 0.2428, 0.754], ["O", 0.6618, 0.8398, 0.6397], ["Sc", 0.0689, 0.7029, 0.8835], ["O", 0.5694, 0.3723, 0.7004], ["O", 0.4474, 0.7735, 0.7906], ["Ta", 0.4115, 0.3439, 0.7281], ["O", 0.2714, 0.6424, 0.9631], ["O", 0.1623, 0.521, 0.6867], ["O", 0.3263, 0.1386, 0.9624], ["O", 0.681, 0.3674, 0.9607], ["O", 0.4779, 0.5192, 0.9588], ["Sc", 0.3163, 0.5074, 0.6667], ["O", 0.5982, 0.1078, 0.6992], ["Sc", 0.7181, 0.8069, 0.8255], ["O", 0.6263, 0.3317, 0.6412], ["O", 0.7274, 0.9776, 0.7997], ["O", 0.5217, 0.2649, 0.8029], ["Sc", 0.2302, 0.479, 0.8679]]}, "structure_after_r2scan": {"lattice_angstrom": [[9.567, 5.524, 0.0], [-9.567, 5.524, 0.0], [0.0, 0.0, 46.657]], "sites_fractional": [["Ga", 0.997, 0.5021, 0.6038], ["Ga", 0.1658, 0.8349, 0.6006], ["Ga", 0.9998, 0.0033, 0.5987], ["Ga", 0.1639, 0.3364, 0.6028], ["Ga", 0.3345, 0.6685, 0.6025], ["Ga", 0.3286, 0.1682, 0.5977], ["Ga", 0.4968, 0.5005, 0.6021], ["Ga", 0.6648, 0.8338, 0.6008], ["Ga", 0.5021, 0.0008, 0.6019], ["Ga", 0.6624, 0.3345, 0.6009], ["Ga", 0.8325, 0.6681, 0.6011], ["Ga", 0.8345, 0.1715, 0.6014], ["N", 0.1659, 0.6677, 0.5891], ["N", 0.3341, 0.0008, 0.5878], ["N", 0.1636, 0.172, 0.5863], ["N", 0.3316, 0.502, 0.5881], ["N", 0.4982, 0.8337, 0.5874], ["N", 0.4975, 0.3351, 0.587], ["N", 0.6642, 0.6657, 0.5877], ["N", 0.8317, 0.003, 0.5875], ["N", 0.6657, 0.1691, 0.5876], ["N", 0.8316, 0.5003, 0.5882], ["N", 0.0003, 0.8342, 0.5868], ["N", 0.9998, 0.339, 0.5879], ["Ga", 0.1665, 0.666, 0.5465], ["Ga", 0.334, 0.9996, 0.5457], ["Ga", 0.1659, 0.1683, 0.545], ["Ga", 0.333, 0.5001, 0.5463], ["Ga", 0.4994, 0.8331, 0.5459], ["Ga", 0.5005, 0.3346, 0.5454], ["Ga", 0.666, 0.6661, 0.546], ["Ga", 0.8326, 0.0007, 0.5457], ["Ga", 0.6666, 0.1669, 0.546], ["Ga", 0.8337, 0.4999, 0.5462], ["Ga", 1.0, 0.8329, 0.5453], ["Ga", 0.0004, 0.3345, 0.5463], ["N", 0.0, 0.5, 0.532], ["N", 0.1667, 0.8333, 0.532], ["N", 0.0, 0.0, 0.532], ["N", 0.1667, 0.3333, 0.532], ["N", 0.3333, 0.6667, 0.532], ["N", 0.3333, 0.1667, 0.532], ["N", 0.5, 0.5, 0.532], ["N", 0.6667, 0.8333, 0.532], ["N", 0.5, 0.0, 0.532], ["N", 0.6667, 0.3333, 0.532], ["N", 0.8333, 0.6667, 0.532], ["N", 0.8333, 0.1667, 0.532], ["Ga", 0.0, 0.5, 0.49], ["Ga", 0.1667, 0.8333, 0.49], ["Ga", 0.0, 0.0, 0.49], ["Ga", 0.1667, 0.3333, 0.49], ["Ga", 0.3333, 0.6667, 0.49], ["Ga", 0.3333, 0.1667, 0.49], ["Ga", 0.5, 0.5, 0.49], ["Ga", 0.6667, 0.8333, 0.49], ["Ga", 0.5, 0.0, 0.49], ["Ga", 0.6667, 0.3333, 0.49], ["Ga", 0.8333, 0.6667, 0.49], ["Ga", 0.8333, 0.1667, 0.49], ["N", 0.1667, 0.6667, 0.4763], ["N", 0.3333, 1.0, 0.4763], ["N", 0.1667, 0.1667, 0.4763], ["N", 0.3333, 0.5, 0.4763], ["N", 0.5, 0.8333, 0.4763], ["N", 0.5, 0.3333, 0.4763], ["N", 0.6667, 0.6667, 0.4763], ["N", 0.8333, 1.0, 0.4763], ["N", 0.6667, 0.1667, 0.4763], ["N", 0.8333, 0.5, 0.4763], ["N", 0.0, 0.8333, 0.4763], ["N", 1.0, 0.3333, 0.4763], ["Ga", 0.1667, 0.6667, 0.4344], ["Ga", 0.3333, 1.0, 0.4344], ["Ga", 0.1667, 0.1667, 0.4344], ["Ga", 0.3333, 0.5, 0.4344], ["Ga", 0.5, 0.8333, 0.4344], ["Ga", 0.5, 0.3333, 0.4344], ["Ga", 0.6667, 0.6667, 0.4344], ["Ga", 0.8333, 1.0, 0.4344], ["Ga", 0.6667, 0.1667, 0.4344], ["Ga", 0.8333, 0.5, 0.4344], ["Ga", 0.0, 0.8333, 0.4344], ["Ga", 1.0, 0.3333, 0.4344], ["N", 0.0, 0.5, 0.4206], ["N", 0.1667, 0.8333, 0.4206], ["N", 0.0, 0.0, 0.4206], ["N", 0.1667, 0.3333, 0.4206], ["N", 0.3333, 0.6667, 0.4206], ["N", 0.3333, 0.1667, 0.4206], ["N", 0.5, 0.5, 0.4206], ["N", 0.6667, 0.8333, 0.4206], ["N", 0.5, 0.0, 0.4206], ["N", 0.6667, 0.3333, 0.4206], ["N", 0.8333, 0.6667, 0.4206], ["N", 0.8333, 0.1667, 0.4206], ["Ga", 0.0, 0.5, 0.3787], ["Ga", 0.1667, 0.8333, 0.3787], ["Ga", 0.0, 0.0, 0.3787], ["Ga", 0.1667, 0.3333, 0.3787], ["Ga", 0.3333, 0.6667, 0.3787], ["Ga", 0.3333, 0.1667, 0.3787], ["Ga", 0.5, 0.5, 0.3787], ["Ga", 0.6667, 0.8333, 0.3787], ["Ga", 0.5, 0.0, 0.3787], ["Ga", 0.6667, 0.3333, 0.3787], ["Ga", 0.8333, 0.6667, 0.3787], ["Ga", 0.8333, 0.1667, 0.3787], ["N", 0.1667, 0.6667, 0.365], ["N", 0.3333, 1.0, 0.365], ["N", 0.1667, 0.1667, 0.365], ["N", 0.3333, 0.5, 0.365], ["N", 0.5, 0.8333, 0.365], ["N", 0.5, 0.3333, 0.365], ["N", 0.6667, 0.6667, 0.365], ["N", 0.8333, 1.0, 0.365], ["N", 0.6667, 0.1667, 0.365], ["N", 0.8333, 0.5, 0.365], ["N", 0.0, 0.8333, 0.365], ["N", 1.0, 0.3333, 0.365], ["H", 0.3333, 1.0, 0.3431], ["H", 0.1667, 0.1667, 0.3431], ["H", 0.3333, 0.5, 0.3431], ["H", 0.5, 0.8333, 0.3431], ["H", 0.6667, 0.6667, 0.3431], ["H", 0.6667, 0.1667, 0.3431], ["H", 0.8333, 0.5, 0.3431], ["H", 0.0, 0.8333, 0.3431], ["H", 1.0, 0.3333, 0.3431], ["Ga", 0.9991, 0.4968, 0.0031], ["Ga", 0.1688, 0.8318, 0.0069], ["Ga", 0.999, 0.9961, 0.9987], ["Ga", 0.1684, 0.331, 0.9994], ["Ga", 0.3324, 0.6644, 0.9991], ["Ga", 0.3353, 0.1622, 0.0014], ["Ga", 0.4979, 0.4993, 0.9979], ["Ga", 0.672, 0.8318, 0.9981], ["Ga", 0.5089, 0.0035, 0.9973], ["Ga", 0.6718, 0.3349, 0.0005], ["Ga", 0.833, 0.6595, 0.0011], ["Ga", 0.8356, 0.1646, 0.9984], ["N", 0.1659, 0.6648, 0.0153], ["N", 0.339, 0.9964, 0.0141], ["N", 0.1667, 0.1625, 0.0132], ["N", 0.3338, 0.4981, 0.0136], ["N", 0.5033, 0.8329, 0.0115], ["N", 0.5015, 0.3338, 0.0129], ["N", 0.6666, 0.6629, 0.0128], ["N", 0.836, 0.997, 0.0137], ["N", 0.6706, 0.1683, 0.0138], ["N", 0.8341, 0.4981, 0.0157], ["N", 0.9998, 0.8304, 0.0138], ["N", 0.0028, 0.3306, 0.0138], ["Ga", 0.1669, 0.6652, 0.0569], ["Ga", 0.3364, 0.0011, 0.0563], ["Ga", 0.166, 0.1663, 0.0552], ["Ga", 0.3334, 0.4994, 0.0551], ["Ga", 0.501, 0.8339, 0.0543], ["Ga", 0.5009, 0.3348, 0.055], ["Ga", 0.6657, 0.6662, 0.0549], ["Ga", 0.8334, 0.9998, 0.055], ["Ga", 0.6676, 0.167, 0.0552], ["Ga", 0.8328, 0.4994, 0.0566], ["Ga", 0.9984, 0.8334, 0.0562], ["Ga", 1.0, 0.3315, 0.0555], ["N", 0.0, 0.5, 0.0694], ["N", 0.1667, 0.8333, 0.0694], ["N", 0.0, 0.0, 0.0694], ["N", 0.1667, 0.3333, 0.0694], ["N", 0.3333, 0.6667, 0.0694], ["N", 0.3333, 0.1667, 0.0694], ["N", 0.5, 0.5, 0.0694], ["N", 0.6667, 0.8333, 0.0694], ["N", 0.5, 0.0, 0.0694], ["N", 0.6667, 0.3333, 0.0694], ["N", 0.8333, 0.6667, 0.0694], ["N", 0.8333, 0.1667, 0.0694], ["Ga", 0.0, 0.5, 0.1113], ["Ga", 0.1667, 0.8333, 0.1113], ["Ga", 0.0, 0.0, 0.1113], ["Ga", 0.1667, 0.3333, 0.1113], ["Ga", 0.3333, 0.6667, 0.1113], ["Ga", 0.3333, 0.1667, 0.1113], ["Ga", 0.5, 0.5, 0.1113], ["Ga", 0.6667, 0.8333, 0.1113], ["Ga", 0.5, 0.0, 0.1113], ["Ga", 0.6667, 0.3333, 0.1113], ["Ga", 0.8333, 0.6667, 0.1113], ["Ga", 0.8333, 0.1667, 0.1113], ["N", 0.1667, 0.6667, 0.1251], ["N", 0.3333, 1.0, 0.1251], ["N", 0.1667, 0.1667, 0.1251], ["N", 0.3333, 0.5, 0.1251], ["N", 0.5, 0.8333, 0.1251], ["N", 0.5, 0.3333, 0.1251], ["N", 0.6667, 0.6667, 0.1251], ["N", 0.8333, 1.0, 0.1251], ["N", 0.6667, 0.1667, 0.1251], ["N", 0.8333, 0.5, 0.1251], ["N", 0.0, 0.8333, 0.1251], ["N", 1.0, 0.3333, 0.1251], ["Ga", 0.1667, 0.6667, 0.167], ["Ga", 0.3333, 1.0, 0.167], ["Ga", 0.1667, 0.1667, 0.167], ["Ga", 0.3333, 0.5, 0.167], ["Ga", 0.5, 0.8333, 0.167], ["Ga", 0.5, 0.3333, 0.167], ["Ga", 0.6667, 0.6667, 0.167], ["Ga", 0.8333, 1.0, 0.167], ["Ga", 0.6667, 0.1667, 0.167], ["Ga", 0.8333, 0.5, 0.167], ["Ga", 0.0, 0.8333, 0.167], ["Ga", 1.0, 0.3333, 0.167], ["N", 0.0, 0.5, 0.1807], ["N", 0.1667, 0.8333, 0.1807], ["N", 0.0, 0.0, 0.1807], ["N", 0.1667, 0.3333, 0.1807], ["N", 0.3333, 0.6667, 0.1807], ["N", 0.3333, 0.1667, 0.1807], ["N", 0.5, 0.5, 0.1807], ["N", 0.6667, 0.8333, 0.1807], ["N", 0.5, 0.0, 0.1807], ["N", 0.6667, 0.3333, 0.1807], ["N", 0.8333, 0.6667, 0.1807], ["N", 0.8333, 0.1667, 0.1807], ["Ga", 0.0, 0.5, 0.2227], ["Ga", 0.1667, 0.8333, 0.2227], ["Ga", 0.0, 0.0, 0.2227], ["Ga", 0.1667, 0.3333, 0.2227], ["Ga", 0.3333, 0.6667, 0.2227], ["Ga", 0.3333, 0.1667, 0.2227], ["Ga", 0.5, 0.5, 0.2227], ["Ga", 0.6667, 0.8333, 0.2227], ["Ga", 0.5, 0.0, 0.2227], ["Ga", 0.6667, 0.3333, 0.2227], ["Ga", 0.8333, 0.6667, 0.2227], ["Ga", 0.8333, 0.1667, 0.2227], ["N", 0.1667, 0.6667, 0.2364], ["N", 0.3333, 1.0, 0.2364], ["N", 0.1667, 0.1667, 0.2364], ["N", 0.3333, 0.5, 0.2364], ["N", 0.5, 0.8333, 0.2364], ["N", 0.5, 0.3333, 0.2364], ["N", 0.6667, 0.6667, 0.2364], ["N", 0.8333, 1.0, 0.2364], ["N", 0.6667, 0.1667, 0.2364], ["N", 0.8333, 0.5, 0.2364], ["N", 0.0, 0.8333, 0.2364], ["N", 1.0, 0.3333, 0.2364], ["H", 0.3333, 1.0, 0.2582], ["H", 0.1667, 0.1667, 0.2582], ["H", 0.3333, 0.5, 0.2582], ["H", 0.5, 0.8333, 0.2582], ["H", 0.6667, 0.6667, 0.2582], ["H", 0.6667, 0.1667, 0.2582], ["H", 0.8333, 0.5, 0.2582], ["H", 0.0, 0.8333, 0.2582], ["H", 1.0, 0.3333, 0.2582], ["O", 0.8107, 0.7147, 0.7449], ["Sc", 0.6947, 0.281, 0.7249], ["Ta", 0.5754, 0.9239, 0.7737], ["O", 0.1741, 0.8507, 0.6421], ["O", 0.678, 0.6233, 0.7987], ["O", 0.4724, 0.953, 0.8527], ["O", 0.963, 0.8917, 0.7963], ["O", 0.8812, 0.009, 0.8487], ["O", 0.0377, 0.1703, 0.7934], ["O", 0.221, 0.0287, 0.7976], ["O", 0.0097, 0.9934, 0.6378], ["Ta", 0.0854, 0.0548, 0.7723], ["O", 0.734, 0.1201, 0.7488], ["O", 0.8318, 0.9321, 0.9084], ["O", 0.9759, 0.4821, 0.9639], ["O", 0.0083, 0.5002, 0.9109], ["O", 0.8875, 0.6552, 0.9085], ["O", 0.3507, 0.8252, 0.6892], ["O", 0.5538, 0.7634, 0.8423], ["Ta", 0.4417, 0.4805, 0.9191], ["Sc", 0.9968, 0.3457, 0.6683], ["O", 0.019, 0.9307, 0.6872], ["O", 0.1137, 0.1385, 0.9005], ["O", 0.9946, 0.5201, 0.6439], ["Sc", 0.3963, 0.2382, 0.877], ["Ta", 0.1014, 0.8313, 0.8117], ["O", 0.3456, 0.6766, 0.6427], ["Ta", 0.937, 0.0928, 0.8852], ["O", 0.335, 0.3416, 0.6928], ["Ta", 0.3837, 0.7473, 0.831], ["O", 0.7333, 0.3745, 0.908], ["O", 0.7564, 0.6721, 0.6923], ["O", 0.1639, 0.3161, 0.9592], ["Ta", 0.1688, 0.0, 0.6602], ["O", 0.7447, 0.4299, 0.7553], ["O", 0.838, 0.6771, 0.6402], ["Sc", 0.4629, 0.3118, 0.6619], ["Ta", 0.7373, 0.5337, 0.8753], ["O", 0.5293, 0.0023, 0.641], ["O", 0.8169, 0.3578, 0.6878], ["O", 0.9442, 0.0184, 0.7419], ["O", 0.6003, 0.349, 0.86], ["O", 0.9669, 0.655, 0.7928], ["O", 0.2552, 0.8038, 0.8105], ["Sc", 0.8422, 0.5432, 0.6708], ["O", 0.7618, 0.6782, 0.8535], ["O", 0.8313, 0.1437, 0.9605], ["O", 0.535, 0.0347, 0.8011], ["O", 0.4592, 0.1039, 0.9005], ["Ta", 0.6314, 0.6933, 0.7175], ["O", 0.3947, 0.2914, 0.921], ["Sc", 0.6775, 0.1845, 0.6608], ["O", 0.4333, 0.9411, 0.7522], ["Ta", 0.8537, 0.501, 0.9368], ["Ta", 0.5545, 0.164, 0.8333], ["O", 0.2728, 0.7131, 0.8696], ["O", 0.3752, 0.4078, 0.8751], ["O", 0.2769, 0.5541, 0.8308], ["Ta", 0.8123, 0.0461, 0.7222], ["O", 0.025, 0.2942, 0.8662], ["O", 0.6244, 0.5723, 0.9054], ["Sc", 0.1744, 0.6768, 0.6709], ["Ta", 0.7929, 0.5954, 0.7751], ["Sc", 0.8301, 0.8371, 0.6611], ["O", 0.0136, 0.6725, 0.6937], ["O", 0.3133, 0.0785, 0.688], ["O", 0.1326, 0.9276, 0.7464], ["O", 0.1551, 0.3529, 0.6418], ["O", 0.4679, 0.4712, 0.6412], ["O", 0.489, 0.6573, 0.6919], ["O", 0.2923, 0.5177, 0.911], ["O", 0.013, 0.9758, 0.9591], ["O", 0.5132, 0.8764, 0.9122], ["O", 0.2134, 0.8451, 0.9077], ["O", 0.8933, 0.5195, 0.862], ["Sc", 0.178, 0.1544, 0.9418], ["O", 0.9258, 0.1895, 0.6992], ["Sc", 0.6988, 0.9997, 0.9351], ["O", 0.523, 0.514, 0.7372], ["O", 0.539, 0.0439, 0.9589], ["Sc", 0.409, 0.9928, 0.7123], ["Sc", 0.8607, 0.3302, 0.878], ["O", 0.373, 0.1152, 0.8463], ["Sc", 0.9898, 0.8055, 0.7202], ["O", 0.0705, 0.8135, 0.8499], ["Sc", 0.8778, 0.1383, 0.8187], ["Sc", 0.8467, 0.8097, 0.9377], ["Sc", 0.4053, 0.0878, 0.7769], ["Sc", 0.1459, 0.4851, 0.9414], ["O", 0.8462, 0.6479, 0.9615], ["O", 0.6384, 0.8387, 0.7432], ["O", 0.3017, 0.1603, 0.6372], ["Ta", 0.3939, 0.9073, 0.8913], ["O", 0.7553, 0.2173, 0.8409], ["O", 0.8406, 0.2009, 0.6403], ["O", 0.8148, 0.1522, 0.901], ["O", 0.731, 0.8938, 0.694], ["O", 0.4817, 0.1889, 0.7389], ["O", 0.7034, 0.8366, 0.9591], ["Sc", 0.512, 0.1912, 0.9399], ["Sc", 0.5165, 0.8398, 0.6661], ["O", 0.2678, 0.218, 0.7528], ["O", 0.6681, 0.8321, 0.6399], ["Sc", 0.0767, 0.6925, 0.8834], ["O", 0.5737, 0.3481, 0.6988], ["O", 0.4562, 0.7578, 0.7908], ["Ta", 0.4172, 0.3222, 0.7265], ["O", 0.2751, 0.639, 0.9628], ["O", 0.1656, 0.5062, 0.6864], ["O", 0.3305, 0.1361, 0.9627], ["O", 0.6847, 0.3616, 0.9608], ["O", 0.4796, 0.5098, 0.9585], ["Sc", 0.3208, 0.4952, 0.6666], ["O", 0.6089, 0.0803, 0.6985], ["Sc", 0.7287, 0.7961, 0.8245], ["O", 0.6381, 0.3274, 0.6409], ["O", 0.7361, 0.9668, 0.7991], ["O", 0.5371, 0.2539, 0.8018], ["Sc", 0.2332, 0.4619, 0.8681]]}, "definitions": "The barrier for holes is the channel's valence edge less the insulator's, and that for electrons is the insulator's conduction edge less the channel's. By our own rule, the glass's valence edge passes over one filled level for every 20 anions, which in oxides usually puts it 0.2 to 0.7 eV under the highest, and with nitrogen can put it further. Its conduction edge passes over up to as many empty levels that are spread over fewer than ten atoms.", "run_times": ["r²SCAN and HSE06 on the channel's crystal (4 atoms): 11 s on 16 vCPUs (Intel Xeon).", "melt, quench and vibrations of the glass with PET-MAD, 6 runs (104 atoms): 848 to 2,731 s each on 4 vCPUs (AMD EPYC, Intel Xeon).", "r²SCAN relaxation of the glass in the DFT code, 6 runs (104 atoms): 116 to 658 s each on 16 vCPUs (AMD EPYC, Intel Xeon).", "levels of the glass in the DFT code, once with HSE06 and twice with dielectric-dependent PBE0, 6 runs (104 atoms): 251 to 586 s each on 16 vCPUs (AMD EPYC, Intel Xeon).", "melt and quench of the insulator on the channel with PET-MAD, 10 runs (287 atoms): 589 to 1,990 s each on 16 vCPUs (AMD EPYC, Intel Xeon).", "r²SCAN relaxation of the stack in the DFT code, 10 runs (377 atoms): 336 to 905 s each on 16 vCPUs (AMD EPYC, Intel Xeon)."]}